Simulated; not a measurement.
{"formula": "Sr2Ru3O10", "space_group": "P-1", "property": "vacancy", "of": {"defect": "Ru vacancy", "charge": 0}, "method": {"name": "r²SCAN supercell, relaxed in a fixed cell", "program": "dft", "known_error": "In 25 pure metals the vacancy's energy was 0.3 eV from the measured one on average and up to 1.1 eV off, and five vacancies other than O's in compounds with a gap were 0.2 to 1.1 eV too low; no alloy or metallic compound was checked, and of magnetic compounds only two oxides, whose O vacancies were 0.3 and 0.9 eV too high."}, "notes": ["Only the neutral defect was calculated, though in a crystal with a gap a charged one may cost less.", "An element's sites are numbered in the order in which the structure lists them.", "The remaining notes are on the crystal's structure and ground state.", "r²SCAN can choose the wrong magnetic order, or give one to a crystal that really has none."], "caution": "The crystal's structure or ground state is in some doubt; see the notes after the results.", "values": {"formation_energy_with_its_atom_put_in_its_element_eV": null, "element_as": null, "change_of_net_moment_muB": null}, "structure": {"cell": {"a": 5.873, "b": 6.189, "c": 6.404, "alpha": 75.55, "beta": 89.76, "gamma": 62.93}, "sites": [["Sr", "2i", 0.3212, 0.3408, 0.8521], ["Ru", "1a", 0, 0, 0], ["Ru", "2i", 0.2526, 0.9963, 0.5001], ["O", "2i", 0.111, 0.7606, 0.5565], ["O", "2i", 0.1432, 0.6638, 0.0792], ["O", "2i", 0.2589, 0.9995, 0.1971], ["O", "2i", 0.2712, 0.9742, 0.8085], ["O", "2i", 0.3811, 0.2419, 0.4622]], "relaxed_in": "r²SCAN", "starting_structure": "a calculated one from the Materials Project"}, "ground_state": {"method": "r²SCAN", "program": "dft", "energy_above_hull_meV_per_atom": 80, "magnetic_order": "antiferromagnetic"}, "notes_on_the_results": {"notes": ["Its energy isn't settled. The crystal itself has a lower form, into which the defect lets it relax. With the atom put back, the supercell of 90 atoms relaxes to 3 meV per atom under the crystal, or 0.27 eV in all. There O has moved furthest, by 0.31 Å, and to within 0.1 Å the space group is P1. In a supercell of 90 atoms that repeats every 10.3 Å, the calculation gave 5.05 eV for the vacancy on Ru2, against hcp Ru (space group P6_3/mmc). The vacancy is set against the supercell relaxed without it, which lies 0.27 eV under the undistorted crystal. A lone vacancy's energy in this crystal may be very different, so nothing here counts as a value. A learned potential (PET-OMat) finds the crystal itself ready to distort, as DFT does, so DFT started from the undistorted crystal. There was no general search for other minima, and one may be lower. Ten further starting structures for DFT, on one of the sites, had a new bond or two between the vacancy's anions, or one anion moved into the empty site. Those gave no clearly lower form.", "The remaining notes are on the crystal's structure and ground state.", "The crystal's relaxation began in space group C2/m with 15 atoms in the primitive cell, and didn't keep that symmetry.", "Without a U, the gap in r²SCAN of a compound with moments on an open d shell can be several times too narrow.", "The ground state leaves out spin–orbit coupling, which is strong on Ru, and can change or remove the moments, and with them the order and any gap."]}, "run_times": {"this_property": ["The learned potential PET-OMat, relaxations of a supercell with a vacancy (89 atoms, 2 defect positions): 2.5 min on 16 vCPUs (AMD EPYC).", "r²SCAN relaxation in a fixed cell, 13 runs (8 k-points, spin-polarised): from 2.4 min (90 atoms, 7 steps) to 7.9 min (89 atoms, 24 steps) on 16 vCPUs (AMD EPYC), summing to 65 min.", "r²SCAN single point, 8 runs (spin-polarised): from 22 s (30 atoms, 24 k-points) to 8.2 min (89 atoms, 48 k-points) on 16 vCPUs (AMD EPYC), summing to 24 min.", "Together these used 24 vCPU-hours.", "Its runs, timed or not, include those on the perfect crystal, but not any shared ones behind its element's energy."]}}